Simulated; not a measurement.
{"formula": "FrBiSe2", "space_group": "R-3m", "property": "Bader charges", "method": {"name": "r²SCAN+rVV10, with Bader's analysis of the density", "program": "our DFT code", "known_error": "In our tests on over 100 crystals, our DFT code's and VASP's mean charges of an element differed by 0.01 e in the median, and by about 0.3 e at most, in perchlorates, where our DFT code's match a calculation with all the electrons."}, "notes": ["A Bader charge is not an oxidation state: in a salt it's usually smaller, and in an alloy it also counts how the atoms share the space.", "Our own script averages the atoms' charges, and gives any maximum of the density on a bond between two like atoms of a non-metal or metalloid to those atoms.", "The values leave out spin–orbit coupling.", "The remaining notes are on the crystal's structure and ground state.", "Rough estimates, from structures that learned potentials relaxed, put some other structures of this formula higher, and DFT didn't calculate them.", "Nearly all the compounds of Fr from which the hull is built are copies of like elements' compounds, so a missing competing phase is likelier than usual.", "Without spin–orbit coupling, the gap in r²SCAN+rVV10 of a compound of Pb, Bi or Po can be far wider than the real one, as it is in PbTe and Bi₂Te₃.", "With spin–orbit coupling a gap in r²SCAN+rVV10 is usually too narrow, so it needn't be nearer the real one than the gap without."], "structure": {"cell": {"a": 4.316, "c": 25.538}, "sites": [["Fr", "3a", 0, 0, 0], ["Bi", "3b", 0, 0, 0.5], ["Se", "6c", 0, 0, 0.2301]], "relaxed_in": "r²SCAN+rVV10", "starting_structure": "a guess, made by putting other elements into another crystal's structure, with its cell estimated from like compounds, by learned potentials and a fit to DFT's volumes"}, "values": {"mean_charges_e": {"Fr": 0.77, "Bi": 1.19, "Se": -0.98}, "mean_basin_volumes_Å3": {"Fr": 41.1, "Bi": 24.4, "Se": 35.9}}, "ground_state": {"method": "r²SCAN+rVV10", "program": "our DFT code", "energy_above_hull_meV_per_atom": 0, "magnetic_order": "none"}, "run_times": {"this_property": ["Our DFT code, r²SCAN+rVV10 single point with Bader charges (4 atoms, 338 k-points): 27 s on 4 vCPUs (Intel Xeon)."]}}